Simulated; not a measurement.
{"formula": "GdY2PtAu2In3", "space_group": "Amm2", "property": "plasma frequency and Fermi velocity", "method": {"name": "r²SCAN", "program": "The DFT code and BoltzTraP2 26.3.1", "known_error": "In our tests on 28 metals, its plasma frequencies missed the measured ones by 13% in the median and were mostly too high, most of all in the magnets Fe and FeSn, at 1.7 and 2.6 times the measured."}, "notes": ["BoltzTraP2 interpolated the bands from 4291 irreducible k-points. The sums over the Fermi surface are at 300 K, without spin–orbit coupling. The plasma frequency is Drude's, unscreened. All electrons are taken to have one mean free path λ, which isn't calculated. Correlations that make electrons heavier are left out.", "These are the figures of the magnetic order that is given, and can change much with that order.", "The remaining notes are on the crystal's structure and ground state.", "r²SCAN can choose the wrong magnetic order in a metal."], "structure": {"cell": {"a": 3.935, "b": 13.373, "c": 7.713}, "sites": [["Gd", "2a", 0, 0, 0], ["Y", "4d", 0, 0.201, 0.3958], ["Pt", "2a", 0, 0, 0.5957], ["Au", "4e", 0.5, 0.1677, 0.0972], ["In", "2b", 0.5, 0, 0.3415], ["In", "4e", 0.5, 0.1277, 0.7243]], "relaxed_in": "r²SCAN", "starting_structure": "a calculated one from the Open Quantum Materials Database"}, "values": {"plasma_frequency_eV": 3.1, "rms_fermi_velocity_1e5_m_per_s": 4.31, "resistivity_times_mean_free_path_1e-16_ohm_m2": 23.9, "lowest_plasma_frequency_eV": 2.39, "highest_plasma_frequency_eV": 4.18, "resistivity_times_mean_free_path_along_best_axis_1e-16_ohm_m2": 13.4, "resistivity_times_mean_free_path_along_worst_axis_1e-16_ohm_m2": 39.6}, "ground_state": {"method": "r²SCAN", "program": "dft", "energy_above_hull_meV_per_atom": 0, "magnetic_order": "antiferromagnetic"}, "notes_on_the_results": {"notes": ["The plasma frequency is 4.18 eV along a, 2.40 along c and 2.39 along b, with a root mean square of 3.10. On their own k-mesh, these sums have 0.45 states per eV and atom at the Fermi level.", "The resistivity times λ is 13.4 × 10⁻¹⁶ Ω m² along a, 39.1 along c and 39.6 along b, with a harmonic mean of 23.9."]}, "run_times": {"this_property": ["r²SCAN single point with band energies, 23 runs (18 atoms, 256 k-points, spin-polarised): from 2.6 min to 9.4 min (both of those: bands at 320 k-points) on 16 vCPUs, summing to 2.2 h.", "BoltzTraP2, band interpolation and Boltzmann transport, 5 runs (18 atoms): from 4 s (16 bands, 38 irreducible k-points) to 18 s (18 bands, 1,586 irreducible k-points) on 4 vCPUs (Intel Xeon), summing to 41 s.", "BoltzTraP2, band interpolation and Boltzmann transport (18 atoms, 18 bands, 4,291 irreducible k-points): 60 s on 32 vCPUs (AMD EPYC).", "Together these used 35 vCPU-hours."]}}